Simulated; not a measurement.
{"material": "amorphous Fe₈₁B₁₀P₉", "nominal_atomic_percent": {"B": 10.0, "Fe": 81.0, "P": 9.0}, "how_its_cells_were_made": "The learned potential PET-OMat-S 1.0 cooled 4 melts of about 100 atoms (starting temperature 2300 to 2600 K) at 64 to 73 K/ps, with its pressure corrected to DFT's, to 45% of their starting temperature, and then to 300 K in a few ps. VASP, in r²SCAN at one k-point, with collinear spin from a ferromagnetic start, then relaxed each glass's atoms and volume at 0 K. So fast a quench leaves more disorder than a real glass has, and the composition may really crystallise or unmix.", "cell": "Number 1 of 4. One cell's values scatter about the glass's.", "atoms_in_the_cell": {"B": 9, "Fe": 79, "P": 9}, "structure": {"method": "A learned potential's quench, relaxed in r²SCAN by VASP.", "cubic_cell_side_angstrom": 10.334, "positions_angstrom": {"B": [[5.68, 0.67, 8.48], [5.37, 6.7, 5.05], [10.29, 9.16, 0.17], [7.07, 10.06, 1.1], [6.1, 0.8, 4.9], [2.94, 2.4, 8.68], [3.41, 0.04, 0.19], [5.74, 1.71, 3.38], [0.22, 1.54, 1.48]], "Fe": [[4.5, 6.4, 8.7], [7.12, 7.67, 4.41], [2.92, 7.2, 4.11], [5.45, 9.67, 10.25], [7.13, 1.64, 6.88], [6.24, 5.71, 2.72], [8.97, 7.29, 6.03], [0.01, 0.88, 3.47], [3.44, 0.43, 8.43], [7.58, 9.8, 5.64], [0.1, 9.38, 5.9], [8.49, 6.94, 8.41], [3.59, 8.74, 1.44], [1.35, 10.08, 1.5], [8.63, 2.46, 0.81], [2.97, 9.7, 5.76], [7.5, 0.79, 9.6], [5.1, 4.87, 6.68], [6.94, 3.02, 9.09], [1.73, 4.76, 3.1], [1.68, 7.22, 1.86], [2.13, 6.87, 8.35], [6.46, 1.65, 1.43], [0.18, 5.54, 7.72], [4.7, 1.77, 10.11], [9.97, 5.15, 5.27], [1.4, 9.25, 3.75], [8.58, 6.09, 3.38], [2.0, 1.51, 10.32], [1.98, 2.23, 2.6], [1.04, 3.28, 8.74], [5.04, 7.62, 3.06], [4.92, 2.54, 7.73], [2.2, 5.07, 5.86], [5.63, 2.91, 5.23], [0.6, 3.41, 0.84], [0.0, 7.06, 9.99], [9.45, 1.25, 5.7], [6.03, 4.2, 0.83], [8.27, 8.85, 10.12], [9.73, 8.06, 1.85], [5.33, 7.0, 0.68], [1.2, 7.28, 6.13], [9.0, 0.07, 1.6], [6.2, 9.95, 3.08], [9.76, 3.24, 3.1], [4.6, 8.74, 7.91], [0.37, 7.07, 3.95], [10.27, 5.61, 1.68], [10.07, 0.79, 9.79], [6.47, 7.11, 6.85], [1.62, 5.3, 10.22], [1.93, 9.11, 9.76], [8.97, 9.11, 3.86], [6.99, 9.39, 7.87], [6.67, 5.44, 9.02], [3.69, 5.7, 1.86], [8.09, 4.75, 7.22], [10.17, 8.7, 8.26], [2.95, 4.51, 8.04], [0.76, 3.07, 5.21], [7.28, 8.17, 2.03], [1.06, 0.97, 7.68], [3.18, 3.59, 0.52], [4.5, 3.26, 2.62], [4.02, 0.88, 1.97], [6.99, 5.26, 5.1], [9.16, 2.59, 8.01], [7.01, 3.49, 3.22], [3.97, 1.18, 4.42], [4.35, 5.17, 4.23], [7.96, 6.47, 0.56], [4.99, 0.51, 6.55], [8.39, 3.3, 5.3], [2.88, 2.38, 6.54], [7.84, 1.31, 3.84], [9.16, 4.58, 9.64], [5.22, 8.85, 5.29], [3.74, 6.97, 6.39]], "P": [[8.96, 0.24, 7.71], [4.84, 4.15, 9.24], [3.07, 3.34, 4.47], [3.07, 7.11, 0.05], [1.4, 0.89, 5.25], [6.43, 7.69, 9.21], [3.75, 9.42, 3.57], [2.05, 8.97, 7.56], [8.25, 4.52, 1.64]]}}, "density": {"method": "The volume that VASP's r²SCAN gave after the learned potential's quench.", "known_error": "Against 31 measured amorphous metals it was 3% high on average, and its root-mean-square error in a change was 9%.", "g_per_cm3": 7.2}}